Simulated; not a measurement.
{"material": "amorphous In₅₆Sn₃₀Ga₁₄ oxide", "family": "amorphous oxide semiconductors", "design": {"base": "In", "second": "Sn", "second_percent": 30, "third": "Ga", "third_percent": 14, "fourth": null, "fourth_percent": 0}, "nominal_atomic_percent": {"Ga": 5.28, "In": 21.13, "O": 62.26, "Sn": 11.32}, "method": "One cell of this glass, which learned potentials quenched from the melt and DFT then relaxed. One cell's values scatter about the glass's. Springs kept the hot anions from pairing. So fast a quench leaves more disorder than a real glass has, and the composition may really crystallise or unmix. VASP then calculated the cells in r²SCAN+rVV10 at one k-point, without spin. A cell counts as relaxed if no force is over 0.15 eV/Å. A learned potential proposes how the ions follow a strain or a field, and directions in which it slides are pinned. That can leave one cell's modulus a fifth too high. The moduli are Voigt's averages, an upper bound. Neighbours are counted within 1.32 times the cation's usual distance to its three nearest anions, and their means are over the cations. The mean bond length averages each kind of bond's median. The formation energy is from the elements' crystals and molecules, whose runs had their own cutoff and k-meshes, with no correction. The electrons' responses are plain r²SCAN's. ε∞ is from our DFT code, by perturbation theory on a 3×3×3 mesh, with the cells as VASP had relaxed them. The ions' part of κ is VASP's, with Born charges from a finite field at one k-point. The spectrum is VASP's, of independent electrons on a 3×3×3 mesh, with the empty bands raised by HSE06's shift. Tauc's line is fitted where α is 30,000 to 200,000 per cm, and no gap is given where it ends well below the cells' lowest transitions. The index is at 633 nm, from our DFT code's ε∞, with that spectrum's dispersion.", "check_against_measurements": {"summary": "Against measurements on dense films and bulk glasses of oxides and oxynitrides, this method's mean error, and its root-mean-square error in a change, were: density 1% low and 5% (45 cases); Young's modulus 18% low and 21% (29 cases); index 1% high and 3% (34 cases); dielectric constant κ 3% low and 37% (76 cases); Tauc gap 13% low and 23% (31 cases, and 1 with no value). Over amorphous materials of all sorts, they were 1% high and 2% for 50 bond lengths, and 1% high and 13% for 53 coordination numbers. No formation energy or thermal conductivity was compared. Those cases had ε∞ from VASP's finite field at one k-point, so the index and κ with our DFT code's ε∞ haven't been compared with measurements.", "properties": {"density": {"bar": "met", "least_change_taken_as_resolved": "12%"}, "Young's modulus": {"bar": "missed, with an error in a change of 21% (23% among films), against a bar of 11% and 64% for predicting no change", "least_change_taken_as_resolved": "26%"}, "refractive index": {"bar": "missed, with an error in a change of 4.1% among films, against a bar of 3.5% and 19% for predicting no change", "least_change_taken_as_resolved": "7%"}, "dielectric constant κ": {"bar": "missed, with an error in a change of 37% (45% among films), against a bar of 15% and 90% for predicting no change", "least_change_taken_as_resolved": "57%"}, "mean bond length": {"bar": "missed, with an error in a change of 2.7% among films, against a bar of 2% and 22% for predicting no change", "least_change_taken_as_resolved": "4%"}, "mean coordination number": {"bar": "missed, with an error in a change of 13% (15% among films), against a bar of 10% and 69% for predicting no change", "least_change_taken_as_resolved": "17%"}}}, "atoms_in_the_cell": {"Ga": 5, "In": 21, "O": 63, "Sn": 12}, "density_g_per_cm3": 6.751, "youngs_modulus_gpa": 127.812, "mean_coordination": 5.789, "mean_bond_length_angstrom": 2.115, "formation_energy_ev_per_atom": -1.823, "static_dielectric_constant": 14.624, "refractive_index": 2.151, "bulk_modulus_gpa": 110.307, "shear_modulus_gpa": 48.9, "electronic_dielectric_constant": 4.372, "hse06_gap_between_levels_at_gamma_ev": 2.132, "failures": [], "structure_from_the_learned_potential": {"cubic_cell_side_angstrom": 10.873, "positions_angstrom": {"Ga": [[4.94, 7.053, 5.562], [4.737, 10.296, 9.766], [2.556, 10.472, 1.498], [6.765, 3.891, 8.926], [3.458, 4.369, 8.854]], "In": [[2.364, 8.978, 4.59], [1.272, 4.446, 5.744], [2.892, 8.736, 7.734], [8.651, 5.555, 0.582], [9.72, 3.124, 3.331], [10.813, 6.677, 2.624], [5.308, 0.036, 3.088], [9.876, 3.203, 8.344], [2.224, 1.762, 4.314], [7.996, 9.468, 0.712], [10.697, 1.099, 0.711], [4.801, 7.822, 2.747], [5.616, 7.11, 8.901], [5.561, 5.145, 0.653], [2.974, 5.117, 2.795], [2.797, 7.066, 10.759], [0.256, 6.199, 8.657], [4.502, 3.699, 6.07], [4.065, 2.297, 0.98], [10.588, 0.15, 6.862], [8.008, 5.65, 6.21]], "O": [[7.05, 5.468, 10.052], [3.532, 0.126, 8.41], [0.299, 2.553, 10.153], [0.966, 10.259, 8.409], [2.271, 3.454, 1.49], [7.135, 7.183, 7.472], [4.214, 0.117, 0.495], [9.075, 1.262, 4.284], [6.329, 1.687, 7.228], [4.185, 8.531, 9.675], [7.132, 0.32, 10.593], [10.011, 7.736, 9.828], [2.974, 3.948, 4.492], [1.639, 7.762, 9.119], [8.926, 10.102, 8.248], [8.965, 7.264, 1.751], [3.799, 9.611, 6.017], [8.064, 4.183, 7.611], [2.829, 4.491, 7.125], [5.957, 10.257, 8.297], [9.097, 1.953, 1.613], [5.736, 3.107, 10.629], [3.546, 9.518, 2.912], [0.422, 6.013, 4.574], [1.62, 0.307, 10.758], [1.102, 0.017, 5.043], [9.853, 10.2, 0.078], [7.464, 4.085, 1.649], [8.081, 2.498, 9.56], [0.724, 0.341, 2.429], [9.699, 9.591, 5.575], [0.67, 1.928, 7.576], [8.71, 9.658, 2.823], [1.495, 6.052, 1.425], [10.058, 4.926, 10.061], [6.547, 6.332, 2.636], [9.741, 7.138, 7.253], [0.505, 2.909, 4.519], [1.843, 5.175, 9.734], [6.041, 1.642, 2.094], [4.075, 6.502, 1.423], [6.334, 9.149, 2.077], [4.827, 4.119, 2.348], [6.184, 0.201, 5.028], [0.396, 8.526, 3.649], [8.876, 1.516, 7.055], [5.209, 4.118, 8.017], [8.764, 6.981, 4.696], [5.907, 5.433, 5.326], [3.614, 1.724, 5.968], [10.765, 4.726, 7.238], [1.464, 8.11, 6.277], [6.0, 8.218, 4.545], [4.297, 7.183, 7.238], [10.258, 4.606, 1.89], [5.964, 2.858, 4.706], [4.321, 5.744, 9.868], [3.361, 1.122, 2.684], [1.795, 8.807, 0.794], [8.27, 4.036, 4.562], [3.177, 2.694, 9.722], [3.519, 6.971, 4.248], [7.207, 8.256, 10.055]], "Sn": [[8.512, 8.188, 8.522], [0.831, 4.273, 0.356], [10.546, 7.707, 5.505], [7.656, 7.975, 3.362], [7.505, 1.78, 5.464], [7.319, 2.173, 0.699], [6.499, 4.423, 3.519], [1.934, 1.308, 8.999], [7.563, 0.673, 8.575], [0.533, 9.239, 10.127], [10.291, 10.463, 3.794], [4.846, 0.307, 6.666]]}}, "structure_relaxed_by_dft": {"cubic_cell_side_angstrom": 10.85, "positions_angstrom": {"Ga": [[4.929, 7.047, 5.569], [4.776, 10.271, 9.759], [2.563, 10.453, 1.498], [6.732, 3.862, 8.906], [3.441, 4.364, 8.834]], "In": [[2.359, 8.956, 4.587], [1.248, 4.426, 5.721], [2.881, 8.731, 7.734], [8.628, 5.558, 0.565], [9.687, 3.123, 3.306], [10.788, 6.683, 2.606], [5.306, 0.046, 3.096], [9.855, 3.195, 8.326], [2.215, 1.757, 4.291], [7.983, 9.441, 0.713], [10.695, 1.11, 0.717], [4.791, 7.811, 2.754], [5.604, 7.082, 8.886], [5.551, 5.142, 0.659], [2.955, 5.113, 2.795], [2.793, 7.059, 10.746], [0.257, 6.184, 8.626], [4.478, 3.686, 6.047], [4.059, 2.297, 0.982], [10.586, 0.14, 6.846], [7.986, 5.629, 6.201]], "O": [[7.029, 5.466, 10.013], [3.558, 0.142, 8.401], [0.301, 2.551, 10.122], [0.984, 10.231, 8.393], [2.247, 3.442, 1.496], [7.105, 7.175, 7.433], [4.217, 0.122, 0.502], [9.046, 1.262, 4.265], [6.312, 1.698, 7.234], [4.182, 8.514, 9.67], [7.081, 0.305, 10.556], [9.978, 7.718, 9.818], [2.964, 3.93, 4.477], [1.63, 7.741, 9.108], [8.926, 10.076, 8.242], [8.935, 7.272, 1.733], [3.805, 9.574, 6.006], [8.032, 4.146, 7.583], [2.786, 4.445, 7.112], [5.973, 10.204, 8.245], [9.08, 1.947, 1.603], [5.736, 3.099, 10.587], [3.539, 9.5, 2.916], [0.437, 6.004, 4.548], [1.628, 0.309, 10.735], [1.104, 0.017, 5.044], [9.83, 10.196, 0.085], [7.452, 4.077, 1.641], [8.089, 2.472, 9.549], [0.736, 0.358, 2.439], [9.668, 9.564, 5.569], [0.682, 1.929, 7.553], [8.689, 9.647, 2.826], [1.488, 6.046, 1.413], [10.024, 4.913, 10.019], [6.535, 6.314, 2.629], [9.715, 7.127, 7.239], [0.494, 2.904, 4.48], [1.83, 5.158, 9.706], [6.047, 1.641, 2.094], [4.062, 6.494, 1.436], [6.316, 9.134, 2.067], [4.804, 4.101, 2.339], [6.195, 0.195, 5.034], [0.395, 8.519, 3.636], [8.868, 1.499, 7.035], [5.185, 4.13, 7.984], [8.75, 6.952, 4.678], [5.883, 5.414, 5.309], [3.613, 1.701, 5.941], [10.711, 4.719, 7.204], [1.45, 8.099, 6.279], [6.001, 8.209, 4.548], [4.266, 7.157, 7.246], [10.225, 4.614, 1.878], [5.949, 2.84, 4.684], [4.304, 5.732, 9.865], [3.366, 1.127, 2.677], [1.774, 8.787, 0.808], [8.251, 4.027, 4.554], [3.186, 2.691, 9.719], [3.505, 6.957, 4.249], [7.182, 8.233, 10.032]], "Sn": [[8.484, 8.168, 8.498], [0.819, 4.267, 0.353], [10.523, 7.685, 5.491], [7.644, 7.961, 3.357], [7.497, 1.794, 5.462], [7.31, 2.162, 0.689], [6.48, 4.41, 3.509], [1.946, 1.314, 8.978], [7.556, 0.664, 8.553], [0.525, 9.219, 10.109], [10.268, 10.449, 3.791], [4.846, 0.297, 6.654]]}}, "run_times": ["r²SCAN response to a field in our DFT code, 4 runs (98 to 101 atoms): 25 to 31 s each on one H100."]}